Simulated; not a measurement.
{"formula": "GdV0.25Fe0.75O3", "space_group": "Pnma", "property": "random alloy", "of": {"alloy": "GdV1-xFexO3", "x": 0.75}, "method": {"name": "r²SCAN+U (U = 2.5 eV on Fe and 1 eV on V) on a special quasirandom cell of 80 atoms, at 0 K and without the entropy of mixing; the gap is HSE06's without spin–orbit coupling, from that cell's highest filled level to its lowest empty one", "program": "The DFT code, and icet 4.0 for the arrangement", "known_error": "In our tests on 44 magnetic insulators of 3d metals, HSE06 missed the measured gap, mostly an edge of absorption, by 0.7 eV on average, and was usually too wide."}, "notes": ["The gap is that of one small arrangement, whose outermost levels may lie on a few atoms, so it can differ in a larger cell.", "In our tests two codes' mixing energies differed by up to 1.3 meV per atom, which here would be 0.03 eV in the interaction parameter.", "r²SCAN+U can choose the wrong magnetic order for an end member, or give one to a crystal that really has none.", "The cell holds only 4 V atoms, so it is a rough stand-in for a random alloy.", "The distances are means over each shared site's 6 nearest atoms.", "The formation energy is relative to ferromagnetic hcp Gd, Fe's fitted energy, V's fitted energy and O₂'s fitted energy."], "structure": {"cell": {"a": 5.641, "b": 7.658, "c": 5.343}, "sites": [["Gd", "4c", 0.0648, 0.25, 0.4828], [{"V": 0.25, "Fe": 0.75}, "4a", 0, 0, 0], ["O", "4c", 0.4651, 0.25, 0.604], ["O", "8d", 0.1966, 0.5539, 0.6975]], "relaxed_in": "r²SCAN+U", "starting_structure": "one between the relaxed GdVO3 and GdFeO3, both begun in the structure of GdVO3, which is a calculated one from the Materials Project"}, "values": {"band_gap_eV": 2.29, "mixing_energy_meV_per_atom": 2.4, "interaction_parameter_eV_per_shared_site": 0.063, "formation_energy_eV_per_atom": -2.917, "net_spin_moment_μB_per_atom": 0.0, "mean_sizes_of_spin_moments_in_atomic_spheres_μB": {"Gd": 6.85, "Fe": 3.93, "V": 1.43}, "density_g_per_cm3": 7.48, "volume_Å3_per_atom": 11.54, "volume_above_vegards_law_percent": 0.0, "mean_nearest_neighbour_distances_Å": {"V–O": 2.01, "Fe–O": 2.02}}, "ground_state": {"method": "r²SCAN+U", "program": "dft", "energy_above_hull_meV_per_atom": 2}, "notes_on_the_results": {"notes": ["The cell's spins were started in the antiferromagnetic order that was found for GdFeO3, with its ions' orbitals filled as in the end members. Another cell, which was started in GdVO3's order, gave a mixing energy of 28.3 meV per atom, at x = 0.75. No other start was tried, so a lower state may exist, and a real alloy's spins may be disordered. The mixing energy is taken from each end member's own lowest state, which for GdVO3 is ferrimagnetic.", "The structure is the supercell's average, in GdVO3's symmetry, and the atoms lie up to 0.04 Å from its sites. A learned potential took the relaxation's first steps, and DFT finished it."]}, "run_times": {"this_property": ["r²SCAN+U single point, 12 runs (20 atoms, spin-polarised): from 8 s (24 k-points, light settings) to 2.1 min (180 k-points) on 4 vCPUs, summing to 13 min.", "r²SCAN+U single point, 33 runs (spin-polarised, light settings): from 15 s to 1.8 min (both of those: 20 atoms, 90 k-points) on 16 vCPUs, summing to 22 min.", "r²SCAN+U search for the lowest filling of the orbitals, 3 runs (20 atoms, 18 k-points, spin-polarised, light settings): 48 s to 13 min each on 4 vCPUs (Intel Xeon), summing to 16 min.", "r²SCAN+U relaxation, 2 runs (20 atoms, spin-polarised): 80 s (36 k-points, 9 steps) and 5.1 min (180 k-points, 5 steps) on 4 vCPUs (Intel Xeon).", "r²SCAN+U relaxation (20 atoms, 90 k-points, spin-polarised, 4 steps): 23 s on 16 vCPUs (AMD EPYC).", "r²SCAN+U single point with band energies (20 atoms, 180 k-points, bands at 117 k-points, spin-polarised): 4 s on one H100 GPU.", "r²SCAN+U single point with band energies (20 atoms, 180 k-points, bands at 42 k-points, spin-polarised): 88 s on 4 vCPUs (Intel Xeon Platinum 8488C).", "The learned potential PET-OMat, first guess at the structure, which DFT may not use (20 atoms): 11 s on 4 vCPUs (AMD EPYC).", "r²SCAN+U single point, 27 runs (20 atoms, spin-polarised): from 10 s (36 k-points, light settings) to 52 s (36 k-points) on 4 vCPUs, summing to 11 min.", "r²SCAN+U single point, 22 runs (spin-polarised): from 6 s (20 atoms, 36 k-points, light settings) to 27 min (80 atoms, 48 k-points) on 16 vCPUs, summing to 41 min.", "r²SCAN+U relaxation, 6 runs (spin-polarised): from 16 s (20 atoms, 36 k-points, 5 steps) to 20 min (80 atoms, 3×3×3 k-mesh, 5 steps) on 16 vCPUs, summing to 31 min.", "r²SCAN+U single point with band energies, 4 runs (spin-polarised): from 36 s (20 atoms, 180 k-points, bands at 102 k-points) to 21 min (80 atoms, 48 k-points, bands at 36 k-points) on 16 vCPUs, summing to 38 min.", "The learned potential PET-OMat, relaxations of the shaken end members, with the choice of their supercell, 2 runs (80 atoms): 27 to 28 s each on 4 vCPUs (AMD EPYC).", "icet and the learned potential PET-OMat, search for a special quasirandom structure, and its relaxation to start DFT from, 2 runs (80 atoms): 23 to 24 s each on 4 vCPUs (AMD EPYC).", "r²SCAN+U relaxation, unconverged (80 atoms, 3×3×3 k-mesh, spin-polarised, 6 steps): 28 min on 16 vCPUs (AMD EPYC).", "HSE06 single point with band energies (80 atoms, 8 k-points, bands at 1 k-point, spin-polarised): 13 min on 32 vCPUs (Intel Xeon).", "Together these used 53 vCPU-hours and 4 s of an H100.", "Its runs, timed or not, include those on its pure end members."]}}